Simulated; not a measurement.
{"formula": "C12H10CdN2O4", "space_group": "I4_122", "property": "band gap under pressure", "method": {"name": "r²SCAN+rVV10, from cells of slightly less and more volume with the shape and atoms relaxed, at 0 K", "program": "dft", "known_error": "In our tests of r²SCAN on nine mostly stiff crystals without moments, the gap's dE/d ln V was on average 1.0 eV from the measured one and its dE/dP 7 meV per GPa, though a soft crystal's error per GPa can be many times that."}, "notes": ["The remaining notes are on the crystal's structure and ground state.", "The gap in r²SCAN+rVV10 is typically 20 to 30% too narrow, by our tests."], "caution": "Some of these results are doubtful; see the notes after them.", "values": {"gap_slope_with_pressure_meV_per_GPa": 47.4, "gap_slope_with_log_volume_eV": -0.77, "least_direct_gap_slope_with_log_volume_eV": -0.67, "hydrostatic_bulk_modulus_GPa": 16.3}, "structure": {"cell": {"a": 8.242, "c": 17.449}, "sites": [["N", "8d", 0.199, 0.199, 0], ["H", "8f", 0.0429, 0.25, 0.125], ["H", "16g", 0.0438, 0.133, 0.2964], ["H", "16g", 0.0927, 0.7521, 0.7049], ["Cd", "4a", 0, 0, 0], ["C", "8d", 0.437, 0.437, 0], ["C", "8f", 0.9086, 0.25, 0.125], ["C", "16g", 0.0277, 0.2203, 0.5246], ["C", "16g", 0.1511, 0.166, 0.725], ["O", "16g", 0.1415, 0.6612, 0.3367]], "relaxed_in": "r²SCAN+rVV10", "starting_structure": "a measured one from the Crystallography Open Database"}, "ground_state": {"method": "r²SCAN+rVV10", "program": "dft", "energy_above_hull_meV_per_atom": 193, "band_gap_eV": 2.83, "magnetic_order": "none"}, "notes_on_the_results": {"notes": ["With 2% less and more volume (steps of 0.02 in ln V), and the shape and atoms relaxed, the pressure changes by +0.33 and −0.32 GPa, which is a bulk modulus of 16.3 GPa. Each 1% of volume changes a by 0.01% and c by 0.97%.", "The r²SCAN+rVV10 gap changes by +16 meV when squeezed and by −15 meV when stretched, so dE/d ln V is −0.77 eV and dE/dP is 47.4 meV per GPa.", "The least direct gap changes by +12 meV when squeezed and by −14 meV when stretched, so its dE/d ln V is −0.67 eV and its dE/dP is 40.9 meV per GPa.", "Its elastic constants didn't settle whether the structure is mechanically stable, and these results are for it with its symmetry kept.", "A slope of under 1 eV in the volume is within the method's error, so even its sign is unsure."]}, "run_times": {"this_property": ["r²SCAN+rVV10 relaxation in a fixed cell, 7 runs (58 atoms, 75 k-points): from 32 s (2 steps) to 59 s (8 steps) on 16 vCPUs (AMD EPYC), summing to 5.4 min.", "r²SCAN+rVV10 single point with band energies, 3 runs (58 atoms, 16 k-points, bands at 16 k-points): 11 to 13 s each on 16 vCPUs (AMD EPYC), summing to 35 s.", "Together these used 96 vCPU-minutes."]}}